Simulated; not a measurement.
{"formula": "Ti5Re24", "space_group": "I-43m", "property": "plasma frequency and Fermi velocity", "method": {"name": "r²SCAN", "program": "The DFT code and BoltzTraP2 26.3.1", "known_error": "In our tests on 28 metals, its plasma frequencies missed the measured ones by 13% in the median and were mostly too high, most of all in the magnets Fe and FeSn, at 1.7 and 2.6 times the measured."}, "notes": ["BoltzTraP2 interpolated the bands from 328 irreducible k-points. The sums over the Fermi surface are at 300 K, without spin–orbit coupling. The plasma frequency is Drude's, unscreened. All electrons are taken to have one mean free path λ, which isn't calculated. Correlations that make electrons heavier are left out."], "structure": {"cell": {"a": 9.596}, "sites": [["Ti", "2a", 0, 0, 0], ["Ti", "8c", 0.1839, 0.1839, 0.1839], ["Re", "24g", 0.0913, 0.0913, 0.7157], ["Re", "24g", 0.1408, 0.1408, 0.4589]], "relaxed_in": "r²SCAN", "starting_structure": "a measured one from the Crystallography Open Database"}, "values": {"plasma_frequency_eV": 1.68, "rms_fermi_velocity_1e5_m_per_s": 1.35, "resistivity_times_mean_free_path_1e-16_ohm_m2": 25.7}, "ground_state": {"method": "r²SCAN", "program": "dft", "energy_above_hull_meV_per_atom": 0, "magnetic_order": "none"}, "notes_on_the_results": {"notes": ["On their own k-mesh, these sums have 0.90 states per eV and atom at the Fermi level."]}, "run_times": {"this_property": ["r²SCAN single point with band energies, 9 runs (29 atoms, 5×5×5 k-mesh): from 16 s (bands at 16 k-points) to 3.9 min (bands at 320 k-points) on 16 vCPUs, summing to 19 min.", "BoltzTraP2, band interpolation and Boltzmann transport, 5 runs (29 atoms, 17 bands): from 4 s (16 irreducible k-points) to 10 s (328 irreducible k-points) on 4 vCPUs, summing to 27 s.", "Together these used 5.2 vCPU-hours."]}}